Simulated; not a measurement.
{"step": "Mo(C2H5)Cl4* → Mo(C2H4)Cl4* + H*", "face": "Mo(110)", "about": "Part of a network of reactions for the thermal atomic layer deposition of Mo on itself. The slab was cut from the crystal at rev-vdW-DF2's lattice (a = 3.149 Å), and is 6.7 Å thick, with its lowest 50% of atoms held. In rev-vdW-DF2's tests of this slab with Cl, CO and an adatom, a finer k-mesh than the energies' moved an energy of adsorption by up to 0.03 eV (1.5%), a wider cell (where the site was the same) by 0.02 eV (0.8%), and more held layers by 0.02 eV (0.9%), where the percentages are of those energies' mean size. ", "method": "Plane-wave PAW DFT in our DFT code. rev-vdW-DF2 made the structures and vibrations, from starts that learned potentials proposed, and r²SCAN+rVV10, optB88-vdW and RPBE are single points on those structures. optB88-vdW is close kin to rev-vdW-DF2, so their agreement shows little, and RPBE has no dispersion, so it binds large fragments too weakly. A star marks what is adsorbed. Each fragment is alone in its cell on a clean face, where a film that grows is crowded and rough. Energies are electronic, with no zero-point energy unless they say so. The slab is Mo64, with its lowest 32 atoms held, in a cell of 1.12 nm² by 25 Å, with a dipole correction. Its k-mesh is 2×2 shifted for structures and 3×3 for energies, which are extrapolated from a Gaussian smearing of 0.2 eV. Each energy had a search for lower electronic states. rev-vdW-DF2's also tested for a magnet, and the other methods have spin only where it found one. Wavenumbers are with the slab held still, so by the reduced mass the stretch of a bond to one of its atoms is too low, by up to about half where that atom is much the lighter. Reactants and products are each at their lowest found, and apart, from runs that aren't among those timed here. Atoms count as bonded within 1.22 times the sum of their covalent radii plus 0.1 Å, and hollows of different stacking aren't told apart.", "search": "The learned potential PET-MAD began 36 scans and 80 guesses with the bonds half made, and refined the lowest. Another learned potential climbed from 32 copies of the lowest tops. DFT tried 2 of the lowest paths, and a lower one may exist. Moves between sites and conformers are taken to be faster than the step. One calculator jumped between all these structures, which is the likely cause of any warning on its trajectory's energy.", "known_errors": ["Against 15 barriers of small molecules on Ru, Rh, Ir and NiAl, derived from measurements (three are those of functionals that match molecular beams, one of them RPBE), the mean absolute error was 0.41 eV (46% of the mean size) in rev-vdW-DF2, 0.50 (55%) in r²SCAN+rVV10, 0.35 (39%) in optB88-vdW and 0.16 (18%) in RPBE. On average rev-vdW-DF2 put the 7 from the gas 0.56 eV (77%) too low, the 5 splittings on the surface 0.29 eV (31%) too low and the 3 recombinations 0.28 eV (22%) too high. In rev-vdW-DF2, 29 differences between them of over 0.2 eV (0.87 on average) were 58% off, and 86% had the right sign. So rev-vdW-DF2 missed our pass mark (0.2 eV and 25%, with differences under 50% off and 85% right in sign). RPBE met it. Trends between faces are barely tested. No measured case had a halogen, a precursor or a large ligand, or was on Mo or a silicide.", "In all 26 whole reactions that were checked against tabulated enthalpies (of metal halides, carbonyls and RuO₄), all four methods put the way from the gaseous precursor to the film too far uphill, by a mean 1.6 to 1.9 eV a molecule (47% to 57% of the mean size). Their spread doesn't show this error, and how it's shared among the steps is unknown.", "A random 162 steps were searched again on PET-MAD alone, about three times as hard and from another seed. In rev-vdW-DF2 its top was over 0.1 eV lower (about 14% of a typical barrier) in 24, and that much higher in 11. Only 10 of the lower ones were converged saddles that lead to the products, and those were at most 0.5 eV lower.", "As a test of the program alone, VASP made r²SCAN+rVV10 single points on the same structures for 1099 steps of smaller fragments without spin. Its barriers differed from our DFT code's by a mean 0.004 eV (0.6% of their mean size), and by at most 0.03."], "outcome": "On the lowest proposed path DFT couldn't converge this step's saddle, so the barrier is only an estimate, which may be too high or too low. The top is no stationary point: DFT relaxed it with its reacting coordinates held where PET-MAD's path was highest, and with springs on any other bond within the adsorbate that was about to part. Its distances from the slab were held too, as a first relaxation slid away from that point or was otherwise unsound. ", "in_rev-vdW-DF2": {"apart": {"Mo(C2H4)Cl4*": "Mo to 3 Mo; Cl to 3 Mo (×3); Cl to 1 Mo", "H*": "H to 3 Mo"}, "at_the_top": {"bonds_to_the_slab_Å": {"Mo1–Mo(s)": [2.51, 2.69, 2.73, 3.17], "Cl9–Mo(s)": [2.44, 2.52, 2.57], "Cl10–Mo(s)": [2.41], "Cl11–Mo(s)": [2.56, 2.57, 2.62], "Cl12–Mo(s)": [2.47, 2.59, 2.75]}, "own_bonds_Å": {"Mo1–C2": 2.16, "Mo1–C5": 2.52, "C2–C5": 1.49, "Mo1–H6": 2.06, "C5–H6": 1.2, "Mo1–Cl9": 2.88, "Mo1–Cl10": 2.58, "Mo1–Cl11": 2.85, "Mo1–Cl12": 2.88}, "bader_charge_e": -1.85, "bader_charges_e": {"Mo1": 0.81, "C2": -0.26, "C5": -0.05, "Cl9": -0.6, "Cl10": -0.57, "Cl11": -0.61, "Cl12": -0.61}, "work_function_eV": {"clean": 4.84, "with_it": 4.34}, "d_band_centre_of_the_bonded_atoms_when_clean_eV": -0.21, "largest_move_of_a_slab_atom_Å": 0.12, "wavenumbers_cm-1": "143i 53i 50 71 86 106 108 138 148 154 163 173 187 191 224 227 257 266 268 466 475 620 845 859 1034 1046 1147 1360 1392 1414 1514 2022 2965 2993 3037 3062", "structure_Å": "Mo1 0.00 0.00 2.00; C2 -0.02 0.34 4.13; H3 -0.61 1.21 4.42; H4 0.99 0.36 4.57; C5 -0.73 -0.97 4.21; H6 -0.79 -1.52 3.14; H7 -0.20 -1.74 4.78; H8 -1.78 -0.91 4.51; Cl9 2.31 1.72 1.90; Cl10 2.07 -1.45 2.52; Cl11 -1.20 2.59 1.99; Cl12 -2.88 -0.21 2.00; Mo(s) 1.93 -1.66 0.12; Mo(s) 1.08 0.96 -0.06; Mo(s) -0.73 -1.70 -0.01; Mo(s) -1.60 0.94 0.06; Mo(s) 3.84 0.89 0.08; Mo(s) 2.77 3.47 0.06; Mo(s) 0.08 3.55 -0.01; Mo(s) -2.68 3.55 0.05; Mo(s) -3.44 -1.66 0.08; Mo(s) -4.47 0.96 0.08"}}, "notes": ["Mo(C2H5)Cl4* has no energy, as it relaxed to Mo(C2H5)* + 4 Cl*."], "run_times": ["a search for a fragment's poses with the learned potential PET-MAD (76 atoms): 643 s on 16 vCPUs (Intel Xeon).", "a search for a step's saddles with the learned potential PET-MAD (76 atoms): 2,918 s on 16 vCPUs (AMD EPYC).", "rev-vdW-DF2 search for a saddle and its ends in our DFT code, with the learned potential PET-MAD choosing the steps (76 atoms): 3,399 s on 16 vCPUs (Intel Xeon).", "rev-vdW-DF2 relaxation of a slab in our DFT code (64 atoms): 29 s on 16 vCPUs (AMD EPYC).", "rev-vdW-DF2 single point on a slab in our DFT code, with a search for lower electronic states, 3 runs (64 to 76 atoms): 20 to 409 s each on 16 vCPUs (AMD EPYC).", "r²SCAN+rVV10 single point on a slab in our DFT code, with a search for lower electronic states, 2 runs (64 to 76 atoms): 152 to 166 s each on 16 vCPUs (AMD EPYC).", "optB88-vdW single point on a slab in our DFT code, with a search for lower electronic states, 2 runs (64 to 76 atoms): 41 to 66 s each on 16 vCPUs (AMD EPYC).", "RPBE single point on a slab in our DFT code, with a search for lower electronic states, 2 runs (64 to 76 atoms): 45 to 167 s each on 16 vCPUs (AMD EPYC, Intel Xeon).", "searches for saddles and their ends with a learned potential, and not DFT (76 atoms): 19 s on one shared H100.", "rev-vdW-DF2 relaxation of a held top in our DFT code, with the learned potential PET-MAD choosing the steps (76 atoms): 142 s on 16 vCPUs (AMD EPYC).", "rev-vdW-DF2 force constants of an adsorbate by finite differences in our DFT code, 2 runs (76 atoms): 468 to 4,044 s each on 16 vCPUs (AMD EPYC, Intel Xeon)."]}